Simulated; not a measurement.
{"formula": "Ag5VS4F2", "space_group": "Amm2", "property": "effective masses", "method": {"name": "r²SCAN without spin–orbit coupling or phonons, as the bare bands' conductivity masses, averaged over each edge's carriers at 300 K", "program": "The DFT code and BoltzTraP2 26.3.1"}, "notes": ["A carrier's mass is the harmonic mean over directions.", "The distance to the next band is the least at one k-point, among the states within 0.1 eV of the edge.", "Coordinates of k are in the reciprocal axes of the conventional cell.", "The remaining notes are on the crystal's structure and ground state.", "r²SCAN puts Cu's and Ag's filled d levels too high, so such a compound's gap is typically 0.6 to 1.1 eV too narrow, and can close."], "caution": "Some of these results are doubtful; see the notes after them.", "structure": {"cell": {"a": 6.913, "b": 11.184, "c": 5.92}, "sites": [["Ag", "2a", 0, 0, 0], ["Ag", "8f", 0.2535, 0.1921, 0.4691], ["V", "2b", 0.5, 0, 0.9067], ["S", "4c", 0.2475, 0, 0.6884], ["S", "4e", 0.5, 0.1558, 0.125], ["F", "4d", 0, 0.186, 0.1928]], "relaxed_in": "r²SCAN", "starting_structure": "a calculated one, made by putting other elements into a structure from the Materials Project or the Crystallography Open Database and relaxing it with the learned potential PET-OMat"}, "values": {"electron_mass_mₑ": 0.96, "electron_masses_by_direction_mₑ": {"along c": 0.75, "along b": 1.1, "along a": 1.1}, "electron_density_of_states_mass_mₑ": 0.93, "effective_density_of_conduction_states_at_300_K_per_cm3": 2.2e+19, "conduction_bottom_at": "zone-boundary point k = (0.5, 1, 0)", "distance_to_the_next_conduction_band_eV": 0.22, "hole_mass_mₑ": 0.93, "hole_masses_by_direction_mₑ": {"along a": 0.67, "along c": 1.1, "along b": 1.3}, "hole_density_of_states_mass_mₑ": 3.4, "effective_density_of_valence_states_at_300_K_per_cm3": 1.5e+20, "valence_top_at": "near k = (0, 0.89, 0.33)", "distance_to_the_next_valence_band_eV": 0.08}, "ground_state": {"method": "r²SCAN", "program": "dft", "energy_above_hull_meV_per_atom": 197, "magnetic_order": "none"}, "notes_on_the_results": {"notes": ["The gap of these bands, 0.45 eV, is well under HSE06's with spin–orbit coupling, 1.09, so their edges may be other states than the real ones, or have other shapes."], "on_the_method": {"known_error": "These bands' gap is far from HSE06's, which our tests don't cover, and a light band's mass can then be off by a factor of two or more."}}, "run_times": {"this_property": ["r²SCAN single point with band energies, 3 runs (12 atoms, 120 k-points): from 18 s (bands at 1 k-point) to 44 s (bands at 51 k-points) on 4 vCPUs (AMD EPYC), summing to 93 s.", "r²SCAN single point with band energies, 4 runs (12 atoms, 120 k-points): from 23 s (bands at 320 k-points) to 33 s (bands at 242 k-points) on 16 vCPUs (AMD EPYC), summing to 1.9 min.", "BoltzTraP2, band interpolation and Boltzmann transport (12 atoms, 5 bands, 563 irreducible k-points): 18 s on 4 vCPUs (Intel Xeon).", "Together these used 38 vCPU-minutes."]}}